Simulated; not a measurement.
{"formula": "C22H34O4", "space_group": "P-1", "property": "orbital make-up of the electronic states", "method": {"name": "r²SCAN+rVV10, with Löwdin's projections of the states", "program": "our DFT code", "known_error": "In our tests on 61 crystals, our DFT code and VASP agreed within 0.05 eV on a centre and 1 point on a share nine times in ten, but another choice of orbitals often changes a share by 10 to 60% of itself, and typically moves a centre by 0.1 eV, or by 0.3 for an early metal's d and 0.7 for a metal's p."}, "notes": ["Our DFT code projects the states on free atoms' orbitals, made orthogonal by Löwdin's method, and our own script averages over energy, so counts and shares are approximate.", "A shell's centre is the mean energy of the middle 80% of its filled states, over all its element's atoms, and its marks are the means around their 10% and 90% points. Its count includes its share of the bonds, so a formally empty shell has one too.", "What a shell has below the lowest energy that is counted, as in the 2s bands of N, O and F, is left out, so its count can be short.", "Energies are from the valence-band top, and states are counted down to −12 eV. A shell may have gaps between its marks, so its centre is a mean and needn't be a level. Weight in a distant band can pull a mark far out, and the centre too.", "The shares of the highest filled and the lowest empty state are means over any states that are degenerate with them. Those within 0.3 eV can differ, since a flatter band nearby can outweigh that state.", "The rest of the states lies in shells that aren't named, such as most elements' outer s, or in no orbital, as between the atoms.", "The remaining notes are on the crystal's structure and ground state.", "In a crystal of molecules, the gap in r²SCAN+rVV10 was typically 35 to 45% narrower than by G₀W₀ in our tests."], "values": {"filled_shells": {"C 2p": {"electrons_per_atom": 2.9, "centre_eV": -4.58, "lower_mark_eV": -8.7, "upper_mark_eV": -1.4}, "H 1s": {"electrons_per_atom": 0.7, "centre_eV": -5.07, "lower_mark_eV": -10.0, "upper_mark_eV": -1.9}, "O 2p": {"electrons_per_atom": 4.6, "centre_eV": -3.43, "lower_mark_eV": -8.1, "upper_mark_eV": -0.3}}, "shares_within_0.3_eV_of_the_valence_band_top_percent": {"O 2p": 62, "C 2p": 24, "H 1s": 12, "the rest": 2}, "shares_within_0.3_eV_of_the_conduction_band_bottom_percent": {"C 2p": 76, "H 1s": 9, "O 2p": 2, "the rest": 13}, "shares_of_the_highest_filled_state_percent": {"O 2p": 63, "C 2p": 24, "H 1s": 11, "the rest": 2}, "shares_of_the_lowest_empty_state_percent": {"C 2p": 77, "H 1s": 8, "O 2p": 2, "the rest": 12}}, "structure": {"cell": {"a": 6.697, "b": 8.183, "c": 9.054, "alpha": 70.45, "beta": 80.52, "gamma": 78.24}, "sites": [["C", "2i", 0.0123, 0.0129, 0.2324], ["C", "2i", 0.0383, 0.1711, 0.6908], ["C", "2i", 0.1009, 0.664, 0.8732], ["C", "2i", 0.1708, 0.8373, 0.7755], ["C", "2i", 0.2266, 0.3199, 0.457], ["C", "2i", 0.2337, 0.2057, 0.7329], ["C", "2i", 0.2744, 0.3697, 0.5943], ["C", "2i", 0.3452, 0.878, 0.838], ["C", "2i", 0.4106, 0.0508, 0.7434], ["C", "2i", 0.4346, 0.7712, 0.9645], ["C", "2i", 0.4839, 0.4233, 0.5746], ["H", "2i", 0.0285, 0.353, 0.1766], ["H", "2i", 0.0506, 0.6599, 0.9952], ["H", "2i", 0.0926, 0.736, 0.2784], ["H", "2i", 0.0829, 0.0218, 0.1123], ["H", "2i", 0.1282, 0.0327, 0.2946], ["H", "2i", 0.1343, 0.819, 0.572], ["H", "2i", 0.1714, 0.4342, 0.3603], ["H", "2i", 0.158, 0.4804, 0.6088], ["H", "2i", 0.2247, 0.5543, 0.8725], ["H", "2i", 0.2025, 0.2344, 0.845], ["H", "2i", 0.3603, 0.2431, 0.4102], ["H", "2i", 0.3895, 0.6453, 0.0328], ["H", "2i", 0.3955, 0.6879, 0.4291], ["H", "2i", 0.4693, 0.0467, 0.6241], ["H", "2i", 0.4405, 0.192, -0.0025], ["H", "2i", 0.4636, 0.9283, 0.2057], ["H", "2i", 0.5023, 0.5392, 0.3225], ["O", "2i", 0.0659, 0.2145, 0.5208], ["O", "2i", 0.2487, 0.8308, 0.6202]], "relaxed_in": "r²SCAN+rVV10", "starting_structure": "a measured one from the Crystallography Open Database"}, "ground_state": {"method": "r²SCAN+rVV10", "program": "our DFT code", "energy_above_hull_meV_per_atom": 139, "magnetic_order": "none"}, "notes_on_the_results": {"notes": ["The remaining notes are on the crystal's structure and ground state.", "Its volume ends 6% smaller than in the measured structure from which it began. The calculation leaves out thermal and zero-point expansion."]}, "run_times": {"this_property": ["Our DFT code, r²SCAN+rVV10 single point with density of states (60 atoms, 48 k-points, 504-point k-mesh for the density of states): 92 s on 16 vCPUs (AMD EPYC)."]}}